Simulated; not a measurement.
{"formula": "Mg2IrAl3", "space_group": "R-3m", "property": "Mössbauer parameters", "of": {"nucleus": "193Ir"}, "method": {"name": "r²SCAN", "program": "dft", "known_error": "These runs use's own PAW data, which differ from the ground state's."}, "notes": ["Spin–orbit coupling is left out, which can move the gradients at and beside Ir. In our tests it moved some heavy elements' by next to nothing, and Bi's in Bi₂Se₃ by over half."], "structure": {"cell": {"a": 5.257, "c": 12.479}, "sites": [["Mg", "6c", 0, 0, 0.3712], ["Ir", "3a", 0, 0, 0], ["Al", "9d", 0.5, 0, 0.5]], "relaxed_in": "r²SCAN", "starting_structure": "a calculated one from the Alexandria database"}, "values": {"sites": {"Ir": {"isomer_shift_mm_per_s": -0.12, "quadrupole_splitting_mm_per_s": -0.93, "Vzz_1e21_V_per_m2": -6.01, "asymmetry": 0, "Vzz_axis": "along c"}}}, "ground_state": {"method": "r²SCAN", "program": "dft", "energy_above_hull_meV_per_atom": 54, "magnetic_order": "none"}, "notes_on_the_results": {"notes": ["The parameters are for atoms at rest. Velocities are for the γ ray of 73 keV. The splitting has the sign of eQVzz, for the ground level's tabulated quadrupole moment Q of +751 mb (Stone, IAEA, INDC(NDS)-0833, 2021).", "By Löwdin's projections in the DFT code, Ir's d orbitals hold 8.40 electrons, and dxy + dx²−y² − (dxz + dyz)/2 − dz² is +0.13, with z along the axis of Vzz. These counts move charge from anions to cations, so they compare only between sites with like neighbours, and to about 0.03 electron. A positive imbalance makes Vzz more positive, but uneven p orbitals, which aren't counted, often outweigh it.", "The isomer shift is against Ir metal, from the density at the nucleus by a straight line that is fitted to the measured shifts of 7 sites. So few sites make the known error itself unsure, and five of them are complex ions, which we calculated in salts of our own choice.", "The remaining notes are on the crystal's structure and ground state.", "Another structure of this formula, one from Alexandria in space group P6_3/mmc, lies 42 meV per atom below the crystal."]}, "run_times": {"this_property": ["r²SCAN single point with electric field gradients (6 atoms, 16×16×16 k-mesh): 51 s on 4 vCPUs (Intel Xeon).", "r²SCAN single point with electric field gradients on a coarser k-mesh as a check (6 atoms, 2,000 k-points): 25 s on 4 vCPUs (Intel Xeon).", "r²SCAN single point (6 atoms, 1,024 k-points): 16 s on 4 vCPUs (Intel Xeon).", "Together these used 6.1 vCPU-minutes."]}}